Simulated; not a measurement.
{"film": "amorphous Ga–Zn oxide (Ga:Zn = 2:1)", "defect": "one added H", "method": "Plane-wave PAW DFT in VASP 6.6.1, with the potentials In_d, Ga_d_GW, Zn, O and H, at 450 eV, in a periodic amorphous cell of about 72 metal atoms, made self-consistent at the one k-point (¼, ¼, ¼). Each run begins with a rough one in PBEsol, which in a charged cell gives a BRMIX warning, as it starts from neutral atoms. Every run is a single point at a structure that r²SCAN relaxed in our DFT code, in a cell that a learned potential had quenched. A defect's structure is a minimum from a search about one site. It needn't be the lowest there, nor its charge the stable one. The cell has one defect for about 100 O, and a uniform background cancels any charge. Its O are matched to the perfect film's by the least movement, which also names any vacant site, and a distance from the defect is from the nearest of that site and its H. r²SCAN and LAK are meta-GGAs, and HSE06 is a screened hybrid. A shift is a core electron's binding energy, as XPS sees it, less its element's mean in the perfect cell. An initial-state shift has no hole, and is that of the depth of r²SCAN's 1s level, for the metals too. A shift with the hole comes from the cost in total energy of taking an electron from one atom's O 1s, In 3d, Ga 2p or Zn 2p shell and out of the cell, while the valence electrons relax, without spin, and the atoms and the other core electrons are held. That cost less the 1s level's depth is set against its mean over eight O, or two atoms of that metal, drawn at random from the perfect cell, and the difference is added to the initial-state shift. A defect's cell is aligned with the perfect one on the levels of the half of the atoms that lie furthest from the defect. The atoms described are any hydroxyl's O, the nearest metal to any H on metal and, where electrons are trapped, the nearby metal or pair of metals whose spheres gain most s electrons in r²SCAN. Beside an H, those must also match the metals that hold the electrons in our DFT code. If that leaves no O or no metal, the most changed one is added, which is that within 4 Å whose 1s level the defect moves most, up or down. In, Ga and Zn count as bonded to O within 2.65, 2.35 and 2.5 Å, and to H within 2.45, 2.2 and 2.25, and H to O within 1.3.", "film's_making": "The film is modelled by 8 cubic, periodic and stoichiometric cells of 168 atoms, with no surface and no hydrogen of their own. A learned potential cooled each from a melt, at 10 K/ps from 1,900 to 700 K, at no pressure. r²SCAN relaxed the cells to zero pressure, though a cube keeps a shear stress of about 1 GPa, and aged them: it put a vacancy (neutral, and +2) or a proton at each O, or a hydride beside each metal atom, relaxed, undid that and relaxed again, and kept any form that was over 0.04 eV lower with no O–O or metal–metal bond. A wider search can still find lower ones. A sputtered or ALD film isn't made so, and its structure may differ.", "known_errors": "An initial-state shift can have the wrong sign beside a defect: in our first 450 or so defects, r²SCAN's hole added 0.4 to 1.0 eV at a hydroxyl, and took 0.3 to 1.0 eV from a metal with trapped electrons, 0.2 ± 0.1 from a hydride's metal and 0.1 ± 0.2 from an O beside a vacancy. Beside a charged defect that was alone, with no free carriers, the shifts would be roughly 0.2 eV higher for each positive charge and lower for each negative one, which can be 100% of them, and that isn't added. The few drawn atoms leave the zero of the shifts with a hole unsure by about 0.04 eV, or 8% of a shift of 0.5 eV. In five defects' cells, a cutoff of 600 eV or four k-points moved r²SCAN's shifts by at most 0.01 eV, or 2% of their mean size. Between gases, such shifts were within about 5% of those of PySCF with all electrons, though each metal had only two or three gases. No larger cell was tried, and no second code has repeated a film.", "lab_check": "Against hydroxyls' measured O 1s shifts in eight crystalline hydroxides and oxyhydroxides, r²SCAN's were 14% (0.16 eV) off on average, mostly too small, which passes our bar of 25%. LAK's and HSE06's were 12% off. In amorphous InGaZnO₄, ZnGa₂O₄ and ZnAl₂O₄, seven separations of O 1s from a metal's line, less the same in that metal's own oxide, were 92% (0.23 eV) off in r²SCAN, which misses that bar, though the sources themselves scatter by 0.1 to 0.3 eV. The shifts of metal–metal bonds in GaSe and InSe had the right sign and were 33% too small, but are too few for a test. No shift at a vacancy or a hydride was checked.", "series": "XPS shifts: added H atoms in amorphous Ga–Zn oxide (Ga:Zn = 2:1)", "cell": {"name": "cell 4, site 104", "atoms_with_no_defect": "Ga48 Zn24 O96", "side_Å": 12.8, "film's_density_g/cm³": 5.08}, "charge": "−1", "hydrogen_is": "H on metal", "atoms_within_4_Å_of_the_defect_or_described_below,_by_their_numbers_in_this_cell,_xyz_in_Å": "H 168: 0.00 0.00 0.00; Ga 18: 0.92 -0.69 -1.05; O 164: -2.34 0.78 -0.76; Ga 10: -0.70 -0.32 2.60; O 129: 0.79 -2.50 -0.82; O 107: 2.65 0.02 -0.81; O 104: 1.19 2.50 0.13; O 98: 0.31 -0.17 -2.77; O 137: 1.14 -0.13 2.58; O 124: -1.26 -1.95 1.81; Zn 70: -1.34 1.06 -2.43; Zn 61: 1.53 1.69 1.96; O 140: -1.51 1.25 2.29; Ga 17: -2.45 1.69 0.79; Zn 48: 0.31 -2.96 0.96; Ga 47: 2.53 1.84 -0.94; O 102: -0.56 2.87 -2.15; Ga 34: -0.11 3.62 -0.50; O 154: -1.76 3.41 0.44", "about_this_form": ["This form came from a search for H on metal, which usually isn't the lowest at this charge: in r²SCAN a hydroxyl beside a metal–metal bond is often lower."], "atoms": [{"line": "O 1s of atom 98", "is": "the most changed O within 4 Å", "neighbours_(and_how_many_O_each_metal_has)": "Ga at 1.83 Å (4 O), Ga at 1.90 Å (3 O), Zn at 2.09 Å (4 O)", "from_the_defect_Å": 2.79, "in_the_perfect_film": "Ga at 1.78 Å (4 O), Ga at 1.81 Å (4 O)", "moved_from_there_Å": 0.59, "initial-state_shift_in_r²SCAN_eV": 0.04, "of_which_the_change_from_the_perfect_film_eV": 0.69, "shift_with_the_hole_eV": {"r²SCAN": 0.0, "LAK": 0.03, "HSE06": 0.0}}, {"line": "Ga 2p of atom 18", "is": "the nearest metal to an H on metal", "neighbours": "O at 1.83, 1.88 and 1.90 Å; H at 1.56 Å; nearest metal Ga at 3.00 Å", "from_the_defect_Å": 1.56, "in_the_perfect_film": "O at 1.81, 1.82, 1.85 and 1.96 Å; nearest metal Zn at 3.05 Å", "moved_from_there_Å": 1.33, "initial-state_shift_in_r²SCAN_eV": -0.4, "of_which_the_change_from_the_perfect_film_eV": -0.18, "shift_with_the_hole_eV": {"r²SCAN": -0.47, "LAK": -0.49, "HSE06": -0.51}}], "other_atoms_within_4_Å": {"columns": "the atom (and its neighbours), its distance from the defect in Å, its initial-state shift in r²SCAN, and the change in that from the perfect film, in eV", "rows": ["O 164 (GaZn2) 2.58 -0.55 -0.32", "Ga 10 (4 O) 2.71 -0.05 0.02", "O 129 (GaZn2) 2.75 -0.32 -0.15", "O 107 (Ga2Zn) 2.77 -0.22 -0.18", "O 104 (Ga2Zn) 2.77 -0.35 -0.10", "O 137 (Ga2Zn) 2.83 0.14 -0.04", "O 124 (GaZn3) 2.94 0.45 -0.03", "Zn 70 (4 O, was 3 O) 2.97 -0.22 -0.56", "Zn 61 (4 O) 3.00 -0.81 0.06", "O 140 (Ga2) 3.01 -0.36 -0.06", "Ga 17 (4 O) 3.08 -0.06 -0.01", "Zn 48 (4 O) 3.13 -0.02 -0.06", "Ga 47 (4 O) 3.27 -0.46 -0.10", "O 102 (Ga2Zn) 3.63 -0.33 -0.16", "Ga 34 (4 O, was 5 O) 3.65 0.03 -0.02", "O 154 (Ga3) 3.86 0.50 0.09"]}, "initial-state_shifts_in_r²SCAN_of_the_cell's_96_O": {"mean_change_from_the_perfect_film_of_the_10_within_4_Å_eV": -0.03, "greatest_eV": {"here": 0.96, "at_the_same_sites_in_the_perfect_film": 1.01}, "number_over_+0.8_eV": {"here": 1, "at_the_same_sites_in_the_perfect_film": 1}}, "rough_addition_to_the_shifts_beside_the_defect_if_it_were_alone,_with_no_background_or_free_carriers,_as_a_point_charge_in_the_film's_calculated_static_permittivity_eV": -0.25, "mean_seconds_for_one_hole_on_16_vCPUs,_with_the_last_two_starting_from_r²SCAN's_orbitals": {"the start in PBEsol": 290, "r²SCAN": 310, "LAK": 340, "HSE06": 2874}, "run_times": ["r²SCAN ground state, with core levels and field gradients, in VASP, 2 runs (168 to 169 atoms): 377 to 762 s each on 16 vCPUs (AMD EPYC, Intel Xeon).", "single points with a core hole in r²SCAN, then LAK, then HSE06, in VASP, 2 runs (169 atoms): 3,055 to 4,576 s each on 16 vCPUs (AMD EPYC, Intel Xeon).", "LAK ground state, with core levels and field gradients, in VASP (169 atoms): 681 s on 16 vCPUs (Intel Xeon).", "HSE06 ground state, with core levels and field gradients, in VASP (169 atoms): 3,134 s on 16 vCPUs (AMD EPYC)."]}